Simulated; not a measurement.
{"formula": "Cs2BeGeO4", "space_group": "Fddd", "property": "band gap", "method": {"name": "HSE06, without phonons or spin–orbit coupling, but for the values that name the coupling", "program": "dft", "known_error": "In our tests on crystals other than halides to which it gave 4 to 6 eV, HSE06 missed 14 measured band gaps by 0.4 eV on average, nearly always too narrow, and 28 edges of absorption by as much, either way."}, "values": {"band_gap_eV": 5.57, "gap_type": "direct", "valence_top_at": "Γ", "conduction_bottom_at": "Γ", "least_direct_gap_eV": 5.57, "band_gap_with_spin_orbit_eV": 5.57}, "structure": {"origin_choice": 2, "cell": {"a": 4.661, "b": 12.067, "c": 21.943}, "sites": [["Cs", "16g", 0.125, 0.125, 0.4515], ["Be", "8a", 0.125, 0.125, 0.125], ["Ge", "8b", 0.125, 0.125, 0.625], ["O", "32h", 0.112, 0.2997, 0.3348]], "relaxed_in": "r²SCAN", "starting_structure": "a calculated one from the Alexandria database"}, "ground_state": {"method": "r²SCAN", "program": "dft", "energy_above_hull_meV_per_atom": 69, "band_gap_eV": 4.58, "magnetic_order": "none"}, "notes_on_the_results": {"notes": ["Spin–orbit coupling doesn't change the gap in r²SCAN on this structure, and so is taken not to change HSE06's."]}, "run_times": {"this_property": ["HSE06 single point with band energies (16 atoms, 24 k-points, bands at 1 k-point): 6 s on 16 vCPUs (AMD EPYC).", "r²SCAN+SOC single point with band energies (16 atoms, 40 k-points, with a search for the band edges over many further k-points): 11 s on 16 vCPUs (AMD EPYC).", "Together these used 4.5 vCPU-minutes.", "Of these, the runs added for a study of the band edges with spin–orbit coupling (methods run: r²SCAN+SOC) used 2.9 vCPU-minutes.", "A calculation may also rest on runs that weren't added for it."]}}